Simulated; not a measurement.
{"formula": "CaAc2TlN", "space_group": "P4/mmm", "property": "optical response and colour of a metal", "method": {"name": "r²SCAN+rVV10", "program": "dft", "known_error": "In our tests on 21 metals, its reflectance near 633 nm missed the measured one by 4 percentage points in the median, but by 19 to 28 in copper, TiN and AuAl₂, and in an earlier test by 38 in VN."}, "notes": ["The spectrum is that of independent particles, without local fields or spin–orbit coupling. The free electrons' damping isn't calculated, but taken as 0.1 eV. The transitions between bands are smeared by 0.1 eV, and their lifetimes, which would smooth peaks and dips, are left out.", "A reflectance is a flat surface's at normal incidence, and the colour is that of its mirror reflection in daylight. They and ε are means over polarisations. The film is free-standing and has that mean ε, and the sunlight is AM1.5G. The sphere is far smaller than the wavelength, and a value for a range is a mean over photon energy. The dip is the lowest clear local minimum from 390 to 750 nm, and its place is only rough."], "caution": "Some of these results are doubtful; see the notes after them.", "values": {"unscreened_plasma_energy_of_free_electrons_eV": null, "polarisation_of_plasmon_and_onset": "none, as they are those of the mean ε", "lowest_plasmon_eV": null, "interband_onset_eV": null, "reflectance_percent": {"450 nm": 44, "550 nm": 44, "633 nm": 47, "650 nm": 47}, "permittivity_at_633_nm": {"ε1": 4.6, "ε2": 16}, "dip_in_reflectance": {"wavelength_nm": 520, "reflectance_percent": 43}, "interband_ε2": {"0.5 eV": 35, "0.75 eV": 24, "1 eV": 18, "1.25 eV": 17, "1.5 eV": 17, "2 eV": 16, "3 eV": 12, "5 eV": 5.4}, "colour_CIELAB": {"L*": 73, "a*": 2, "b*": 1, "C*": 3}, "sunlight_absorbed_by_an_opaque_piece_percent": 53, "daylight_through_a_10_nm_film_percent": 31, "width_of_hyperbolic_range_eV": 0.0, "absorption_of_a_small_sphere_in_water_um2_per_um3": {"400 to 700 nm": 17, "700 to 1350 nm": 5.7}, "mean_interband_ε2_from_800_to_2500_nm": 21}, "structure": {"cell": {"a": 5.332, "c": 4.956}, "sites": [["Ca", "1a", 0, 0, 0], ["Ac", "2e", 0, 0.5, 0.5], ["Tl", "1c", 0.5, 0.5, 0], ["N", "1b", 0, 0, 0.5]], "relaxed_in": "r²SCAN+rVV10", "starting_structure": "a calculated one from the Alexandria database"}, "ground_state": {"method": "r²SCAN+rVV10", "program": "dft", "energy_above_hull_meV_per_atom": 0, "magnetic_order": "none"}, "notes_on_the_results": {"notes": ["In this method it is a semimetal, whose few free carriers depend on how the Fermi level is smeared. Their plasma energy comes out about 1.5 eV (1.5 across c and 1.4 along c), which is too rough to count as a value, and the plasmon gets none either.", "Up to 8 eV, the mean ε₂ of the transitions between bands has a local peak of 4.4 at 7.7 eV. It is already over 1 at 0.3 eV, the lowest energy that is looked at, so no onset is given.", "At 633 nm, depending on the polarisation, it reflects 48% across c and 45% along c, a contrast of 3 points.", "The absorption of a small sphere of it in water has no strong, clear peak between 0.5 and 5 eV, but rises to 93 μm² per μm³ by 5 eV. The sphere's plasmon needs ε₁ near −3.5 and a small ε₂.", "From 6.17 eV to 7.29 eV, ε₁ is negative for one polarisation and positive for another, and that is the widest of several such stretches. But to count as hyperbolic it has to be larger in size than ε₂ in both, and no such range is 0.05 eV wide. Within that stretch it comes nearest at 6.72 eV, where ε is 1.3 + 3.1i across c and −0.71 + 3.1i along c.", "The remaining notes are on the crystal's structure and ground state.", "Spin–orbit coupling takes the ground state's density of states at the Fermi level from 0.18 to 0.23 per eV per atom."]}, "run_times": {"this_property": ["r²SCAN+rVV10 single point with independent-particle optics (5 atoms, 384 k-points, 68 empty bands, k·p interpolation between the k-points): 17 min on 4 vCPUs (Intel Xeon)."]}}